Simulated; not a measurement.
{"fragment": "Rh(C2H4)2", "formula": "RhC4H8", "face": "RhAl(110)", "about": "Part of a network of reactions for the thermal atomic layer deposition of RhAl on itself. The slab was cut from the crystal at rev-vdW-DF2's lattice (a = 2.990 Å), and is 6.4 Å thick, with its lowest 50% of atoms held and Al and Rh outermost. In rev-vdW-DF2 it had the lowest surface energy of 8 endings of 5 low-index faces that aren't polar, each in its smallest cell, at chemical potentials midway between those of the film's equilibria with its two neighbouring solids. In rev-vdW-DF2's tests of this slab with Cl, CO and an adatom, a finer k-mesh than the energies' moved an energy of adsorption by up to 0.04 eV (2.3%), a wider cell (where the site was the same) by 0.009 eV (0.5%), and more held layers by 0.06 eV (3.7%), where the percentages are of those energies' mean size.", "method": "Plane-wave PAW DFT. rev-vdW-DF2 made the structures and vibrations, from starts that learned potentials proposed, and r²SCAN+rVV10, optB88-vdW and RPBE are single points on those structures. optB88-vdW is close kin to rev-vdW-DF2, so their agreement shows little, and RPBE has no dispersion, so it binds large fragments too weakly. A star marks what is adsorbed. Each fragment is alone in its cell on a clean face, where a film that grows is crowded and rough. Energies are electronic, with no zero-point energy unless they say so. The slab is Al32Rh32, with its lowest 32 atoms held, in a cell of 1.01 nm² by 25 Å, with a dipole correction. Its k-mesh is 2×2 shifted for structures and 3×3 for energies, which are extrapolated from a Gaussian smearing of 0.2 eV. Each energy had a search for lower electronic states. rev-vdW-DF2's also tested for a magnet, and the other methods have spin only where it found one. Free molecules and solids were relaxed in rev-vdW-DF2 too, in cells and meshes of their own, and each method has one cutoff for them and the slab. Atoms count as bonded within 1.22 times the sum of their covalent radii plus 0.1 Å, and hollows of different stacking aren't told apart. Wavenumbers are with the slab held still, so by the reduced mass the stretch of a bond to one of its atoms is too low, by up to about half where that atom is much the lighter.", "search": "The learned potential PET-MAD relaxed 112 starts, which were made by docking it at random sites. It then tried 96 changes to the lowest. Another learned potential relaxed 144 more starts. DFT relaxed 5 of the proposed structures.", "known_errors": ["Against 9 binding energies of H, O and small molecules on Ru, Rh and Ir, derived from measurements, the mean absolute error was 0.33 eV (29% of the mean size) in rev-vdW-DF2, 0.49 (43%) in r²SCAN+rVV10, 0.33 (29%) in optB88-vdW and 0.29 (25%) in RPBE. In rev-vdW-DF2, all of them were too strong. RPBE's error is mostly that of NH₃ and two alkanes, which it binds too weakly or not at all. In rev-vdW-DF2, 7 differences between them of over 0.2 eV (0.61 on average) were 25% off, and 100% had the right sign. So rev-vdW-DF2 missed our pass mark (0.2 eV and 25%, with differences under 50% off and 85% right in sign). Trends between faces are barely tested. No measured case had a halogen, a precursor or a large ligand, or was on Mo or a compound.", "In all 26 whole reactions that were checked against tabulated enthalpies (of metal halides, carbonyls and RuO₄), all four methods put the way from the gaseous precursor to the film too far uphill, by a mean 1.6 to 1.9 eV a molecule (47% to 57% of the mean size). Their spread doesn't show this error, and how it's shared among the steps is unknown.", "A random 75 early fragments were searched again, about three times as hard and from another seed. In rev-vdW-DF2 that found a state over 0.1 eV lower (3% of a mean formation energy) in 6 of them, by at most 0.8 eV. The larger ones among them had had about 50 to 65 starts on PET-MAD, where later ones have 112."], "first_starts_that_became_something_else_on_PET-MAD": {"Rh(C2H4)* + C2H4*": 2, "Rh(CH2CH)(C2H4)* + H*": 2, "RhH(CH2CH)(C2H4)*": 1}, "formation_energy_eV": {"reaction": "Rh(solid) + 4 CH4(g) → Rh(C2H4)2* + 4 H2(g)", "rev-vdW-DF2": 3.23, "r²SCAN+rVV10": 3.44, "optB88-vdW": 3.12, "RPBE": 4.32, "range": "1.20 eV, 34% of their mean size (0.32 eV without RPBE)", "signs": "agree"}, "in_rev-vdW-DF2": {"bonded": "Rh to 2 Al and 2 Rh", "bonds_to_the_slab_Å": {"Rh1–Al(s)": [2.38, 2.46], "Rh1–Rh(s)": [2.82, 2.94]}, "own_bonds_Å": {"Rh1–C2": 2.15, "Rh1–C5": 2.23, "C2–C5": 1.4, "Rh1–C8": 2.23, "Rh1–C11": 2.25, "C8–C11": 1.39}, "bader_charge_e": -0.71, "bader_charges_e": {"Rh1": -0.55, "C2": -0.1, "C5": -0.12, "C8": -0.09, "C11": -0.09}, "work_function_eV": {"clean": 5.05, "with_it": 4.37}, "d_band_centre_of_the_bonded_atoms_when_clean_eV": -1.61, "largest_move_of_a_slab_atom_Å": 0.11, "wavenumbers_cm-1": "50 67 75 104 118 127 142 167 213 312 327 379 406 559 598 784 811 851 891 903 910 914 934 1176 1186 1210 1238 1393 1412 1472 1506 2968 3009 3018 3033 3077 3094 3099 3123", "poses_and_their_eV_above_it_on_the_structures_mesh": [["Rh to 2 Al and 2 Rh", 0.0], ["Rh to 2 Al and 2 Rh", 0.02], ["Rh to 2 Al and 2 Rh; C to 1 Rh", 0.08]], "structure_Å": "Rh1 0.00 0.00 1.81; C2 0.82 -0.93 3.57; H3 0.33 -1.89 3.69; H4 0.73 -0.24 4.42; C5 1.90 -0.80 2.68; H6 2.61 0.03 2.78; H7 2.31 -1.70 2.20; C8 -1.14 1.44 3.07; H9 -0.40 1.72 3.83; H10 -1.52 2.27 2.47; C11 -1.82 0.24 3.13; H12 -1.67 -0.46 3.95; H13 -2.73 0.09 2.55; Al(s) 0.90 1.41 0.01; Al(s) -0.93 -1.20 -0.03; Rh(s) -1.72 1.32 -0.17; Rh(s) 1.74 -1.11 -0.10"}, "run_times": ["a search for a fragment's poses with the learned potential PET-MAD (77 atoms): 473 s on 16 vCPUs (Intel Xeon).", "relaxations with a learned potential, and not DFT (77 atoms): 22 s on one shared H100.", "rev-vdW-DF2 relaxation of a slab, 6 runs (64 to 77 atoms): 21 to 514 s each on 16 vCPUs (AMD EPYC, Intel Xeon).", "rev-vdW-DF2 single point on a slab, with a search for lower electronic states, 3 runs (64 to 77 atoms): 12 to 899 s each on 16 vCPUs (AMD EPYC, Intel Xeon).", "r²SCAN+rVV10 single point on a slab, with a search for lower electronic states, 2 runs (64 to 77 atoms): 72 to 260 s each on 16 vCPUs (AMD EPYC, Intel Xeon).", "optB88-vdW single point on a slab, with a search for lower electronic states, 2 runs (64 to 77 atoms): 21 to 46 s each on 16 vCPUs (AMD EPYC).", "RPBE single point on a slab, with a search for lower electronic states, 2 runs (64 to 77 atoms): 18 to 30 s each on 16 vCPUs (AMD EPYC).", "rev-vdW-DF2 force constants of an adsorbate by finite differences in the DFT code, 3 runs (77 atoms): 225 to 1,039 s each on 16 vCPUs (AMD EPYC, Intel Xeon)."]}